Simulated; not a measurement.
{"formula": "Er4O3Br4", "space_group": "Pmm2", "property": "band gap", "method": {"name": "HSE06, without phonons or spin–orbit coupling", "program": "our DFT code", "known_error": "In our tests on six semiconductors with 4f electrons in the core, HSE06's gap was narrower than the measured one, mostly an edge of absorption, by 0.35 eV on average and by up to 0.6."}, "notes": ["HSE06's band edges were sought on its k-mesh, at points where the ground state's bands lie at or near their edges, and where its own levels pointed to a narrower gap. So a place that symmetry doesn't fix is usually taken from those bands, and is only rough.", "Real 4f levels can lie within the gap, and absorb light below it.", "Coordinates of k are in the reciprocal axes of the conventional cell.", "The remaining notes are on the crystal's structure and ground state.", "Er is calculated as trivalent, with its 4f electrons held in the core, so their moment and levels are left out. Its PAW file is pslibrary's, regenerated with an added f projector that was set by agreement with VASP."], "values": {"band_gap_eV": 1.6, "gap_type": "indirect", "valence_top_at": "zone-boundary point k = (0.5, 0, 0)", "conduction_bottom_at": "Γ", "least_direct_gap_eV": 2.15, "least_direct_gap_at": "near k = (0.37, 0, 0)"}, "structure": {"cell": {"a": 3.72, "b": 7.456, "c": 8.318}, "sites": [["Er", "1a", 0, 0, 0], ["Er", "1b", 0, 0.5, 0.0077], ["Er", "2h", 0.5, 0.2519, 0.7288], ["O", "1c", 0.5, 0, 0.8655], ["O", "2g", 0, 0.2583, 0.8663], ["Br", "1a", 0, 0, 0.5353], ["Br", "1b", 0, 0.5, 0.5391], ["Br", "2h", 0.5, 0.2487, 0.1968]], "relaxed_in": "r²SCAN+rVV10", "starting_structure": "a calculated one from the Open Quantum Materials Database"}, "ground_state": {"method": "r²SCAN+rVV10", "program": "our DFT code", "energy_above_hull_meV_per_atom": 0, "band_gap_eV": 1.17, "magnetic_order_without_4f_moments": "none"}, "run_times": {"this_property": ["Our DFT code, HSE06 single point with band energies (11 atoms, 72 k-points, bands at 6 k-points): 3.6 min on 16 vCPUs (Intel Xeon)."]}}